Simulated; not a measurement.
{"formula": "CaIrAl", "space_group": "Pbcm", "property": "optical response and colour of a metal", "method": {"name": "r²SCAN", "program": "dft", "known_error": "In our tests on 21 metals, its reflectance near 633 nm missed the measured one by 4 percentage points in the median, but by 19 to 28 in copper, TiN and AuAl₂, and in an earlier test by 38 in VN."}, "notes": ["The spectrum is that of independent particles, without local fields or spin–orbit coupling. The free electrons' damping isn't calculated, but taken as 0.1 eV. The transitions between bands are smeared by 0.1 eV, and their lifetimes, which would smooth peaks and dips, are left out.", "A reflectance is a flat surface's at normal incidence, and the colour is that of its mirror reflection in daylight. They and ε are means over polarisations. The film is free-standing and has that mean ε, and the sunlight is AM1.5G. The sphere is far smaller than the wavelength, and a value for a range is a mean over photon energy.", "The lowest plasmon is taken as the first energy at which ε₁ rises through zero with an ε₂ under 2, or under 5 if that zero is sharp. The strongest peak of energy loss can lie far higher. Over 8 eV ε₁ often grazes zero, so the plasmon can be many eV wide, and another zero could have counted. Its energy hasn't been tested against measurement."], "values": {"unscreened_plasma_energy_of_free_electrons_eV": 3.22, "least_unscreened_plasma_energy_over_polarisations_eV": 1.88, "polarisation_of_plasmon_and_onset": "along b", "lowest_plasmon_eV": 12.74, "interband_onset_eV": null, "reflectance_percent": {"450 nm": 49, "550 nm": 52, "633 nm": 52, "650 nm": 52}, "permittivity_at_633_nm": {"ε1": 0.71, "ε2": 18}, "interband_ε2": {"0.5 eV": 59, "0.75 eV": 28, "1 eV": 21, "1.25 eV": 22, "1.5 eV": 19, "2 eV": 18, "3 eV": 10, "5 eV": 4.6}, "colour_CIELAB": {"L*": 77, "a*": -1, "b*": 4, "C*": 4}, "sunlight_absorbed_by_an_opaque_piece_percent": 46, "daylight_through_a_10_nm_film_percent": 27, "width_of_hyperbolic_range_eV": 0.1, "absorption_of_a_small_sphere_in_water_um2_per_um3": {"400 to 700 nm": 18, "700 to 1350 nm": 5.5}, "mean_interband_ε2_from_800_to_2500_nm": 27}, "structure": {"cell": {"a": 5.732, "b": 7.484, "c": 5.653}, "sites": [["Ca", "4d", 0.131, 0.0995, 0.25], ["Ir", "4d", 0.3712, 0.4822, 0.25], ["Al", "4c", 0.5903, 0.25, 0]], "relaxed_in": "r²SCAN", "starting_structure": "a calculated one, made by putting other elements into a structure from the Materials Project or the Crystallography Open Database and relaxing it with the learned potential PET-OMat"}, "ground_state": {"method": "r²SCAN", "program": "dft", "energy_above_hull_meV_per_atom": 35, "magnetic_order": "none"}, "notes_on_the_results": {"notes": ["The free electrons' plasma energy is 3.22 eV (1.9 along a, 4.0 along b and 3.4 along c). The plasmon is given for light polarised along b, where the crystal conducts best. That polarisation's ε₁ first rises through zero at 8.21 eV, but with an ε₂ of 2.4 that is too damped to count as a plasmon. With such a loss a zero counts only if its width is under a fifth of its energy, and this one's width is 1.84 eV. The lowest zero that is sharp, or has little loss, is the plasmon at 12.74 eV.", "For light polarised along b, the ε₂ of the transitions between bands is already over 1 at 0.3 eV, the lowest energy that is looked at, so no onset is given. A clear window, in which it stays under 1 just above the plasmon, is looked for only where the plasmon lies under 5 eV.", "At 633 nm, by axis, ε is 9.8 + 17i along a, −7.5 + 23i along b and −0.17 + 15i along c. Depending on the polarisation, it reflects 45% along a, 63% along b and 49% along c, a contrast of 17 points by the unrounded values.", "The absorption of a small sphere of it in water has no strong, clear peak between 0.5 and 5 eV, but rises to 87 μm² per μm³ by 5 eV. The sphere's plasmon needs ε₁ near −3.5 and a small ε₂.", "From 0.77 eV to 0.87 eV the crystal is hyperbolic: ε₁ is negative for one polarisation and positive for another, and in both larger in size than ε₂. The loss matters least at 0.80 eV, where ε is 9.6 + 7.9i along a, −42 + 40i along b and −12 + 33i along c. Its lower end is set by the positive ε₁, and just beyond it ε is 8.1 + 8.1i along a. Its upper end is set by the negative ε₁, and just beyond it ε is −31 + 31i along b.", "The remaining notes are on the crystal's structure and ground state.", "The crystal lies 35 meV per atom above another structure of this formula, one from our own calculations in space group P4/nmm."]}, "run_times": {"this_property": ["r²SCAN single point with independent-particle optics (12 atoms, 240 k-points, 60-point k-mesh for the optics, 172 bands, k·p interpolation between the k-points): 1.9 min on 4 vCPUs (AMD EPYC)."]}}